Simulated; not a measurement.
{"formula": "BaPtZn3", "space_group": "Imma", "property": "Bader charges", "method": {"name": "r²SCAN, with Bader's analysis of the density", "program": "our DFT code", "known_error": "In our tests on over 100 crystals, our DFT code's and VASP's mean charges of an element differed by 0.01 e in the median, and by about 0.3 e at most, in perchlorates, where our DFT code's match a calculation with all the electrons."}, "notes": ["A Bader charge is not an oxidation state: in a salt it's usually smaller, and in an alloy it also counts how the atoms share the space.", "Our own script averages the atoms' charges, and gives any maximum of the density on a bond between two like atoms of a non-metal or metalloid to those atoms.", "Electrons between the atoms, as in an electride, count as an atom's unless the density has a maximum there.", "The values leave out spin–orbit coupling."], "structure": {"cell": {"a": 6.462, "b": 9.587, "c": 7.261}, "sites": [["Ba", "4e", 0, 0.25, 0.4098], ["Pt", "4a", 0, 0, 0], ["Zn", "4e", 0, 0.25, 0.9124], ["Zn", "8g", 0.25, 0.5513, 0.25]], "relaxed_in": "r²SCAN", "starting_structure": "a calculated one from the Open Quantum Materials Database"}, "values": {"mean_charges_e": {"Ba": 1.25, "Pt": -1.41, "Zn": 0.05}, "mean_basin_volumes_Å3": {"Ba": 28.3, "Pt": 27.7, "Zn": 18.8}}, "ground_state": {"method": "r²SCAN", "program": "our DFT code", "energy_above_hull_meV_per_atom": 0, "magnetic_order": "none"}, "run_times": {"this_property": ["Our DFT code, r²SCAN single point with Bader charges (10 atoms, 384 k-points): 43 s on 4 vCPUs (AMD EPYC)."]}}